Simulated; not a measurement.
{"formula": "Mg2Al2Se5", "space_group": "P-3m1", "property": "Bader charges", "method": {"name": "r²SCAN+rVV10, with Bader's analysis of the density", "program": "our DFT code", "known_error": "In our tests on over 100 crystals, our DFT code's and VASP's mean charges of an element differed by 0.01 e in the median, and by about 0.3 e at most, in perchlorates, where our DFT code's match a calculation with all the electrons."}, "notes": ["Sites are numbered by element in the order of the structure's list, and are given only where an element's atoms differ by 0.05 e or more.", "A Bader charge is not an oxidation state: in a salt it's usually smaller, and in an alloy it also counts how the atoms share the space.", "Our own script averages the atoms' charges, and gives any maximum of the density on a bond between two like atoms of a non-metal or metalloid to those atoms.", "The remaining notes are on the crystal's structure and ground state.", "The gap in r²SCAN+rVV10 is typically 20 to 30% too narrow, by our tests."], "structure": {"cell": {"a": 3.873, "c": 16.034}, "sites": [["Mg", "2d", "1/3", "2/3", 0.099], ["Al", "2d", "1/3", "2/3", 0.67], ["Se", "1a", 0, 0, 0], ["Se", "2d", "1/3", "2/3", 0.3956], ["Se", "2d", "1/3", "2/3", 0.8126]], "relaxed_in": "r²SCAN+rVV10", "starting_structure": "a calculated one from the Materials Project"}, "values": {"mean_charges_e": {"Mg": 1.68, "Al": 2.21, "Se": -1.56}, "charges_of_unlike_sites_e": {"Se1": -1.65, "Se2": -1.49, "Se3": -1.58}, "mean_basin_volumes_Å3": {"Mg": 5.9, "Al": 6.6, "Se": 36.7}}, "ground_state": {"method": "r²SCAN+rVV10", "program": "our DFT code", "energy_above_hull_meV_per_atom": 17, "magnetic_order": "none"}, "run_times": {"this_property": ["Our DFT code, r²SCAN+rVV10 single point with Bader charges (9 atoms, 225 k-points): 13 s on 4 vCPUs (AMD EPYC)."]}}